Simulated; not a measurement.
{"formula": "YCu2Sn2", "space_group": "P2_1/m", "property": "Mössbauer parameters", "of": {"nucleus": "119Sn"}, "method": {"name": "r²SCAN", "program": "dft", "known_error": "In our tests its isomer shifts missed 27 measured ones by 0.12 mm/s on average, and its splittings were typically a quarter off, and too large for tin(II)."}, "notes": ["The parameters are for atoms at rest. Velocities are for the γ ray of 23.87 keV. The splitting has the sign of eQVzz, for the excited level's tabulated quadrupole moment Q of −132 mb (Stone, IAEA, INDC(NDS)-0833, 2021). A site's number counts its element's sites in the structure's order.", "The isomer shift is against CaSnO₃ or SnO₂, from the density at the nucleus by a straight line that is fitted to the measured shifts of 27 sites. How well it ranks similar crystals hasn't been tested.", "Spin–orbit coupling is left out, which can move the gradients at and beside Sn. In our tests it moved some heavy elements' by next to nothing, and Bi's in Bi₂Se₃ by over half.", "The remaining notes are on the crystal's structure and ground state.", "r²SCAN puts grey tin, the reference for Sn, about 0.1 eV per atom too far below white tin, the metal (against the real difference in Mehl et al., arXiv:2010.07168). So a metal's formation energy can be about 0.1 eV too high for each Sn atom, as our fit to measured intermetallics also finds, with a wide scatter. That changes its energy above the hull only where elemental Sn is a competing phase."], "values": {"sites": {"Sn1": {"isomer_shift_mm_per_s": 1.65, "quadrupole_splitting_mm_per_s": 0.59, "Vzz_1e21_V_per_m2": -7.14, "asymmetry": 0.16, "Vzz_axis": "towards a neighbouring Cu"}, "Sn2": {"isomer_shift_mm_per_s": 1.92, "quadrupole_splitting_mm_per_s": 1.27, "Vzz_1e21_V_per_m2": -14.5, "asymmetry": 0.58, "Vzz_axis": "along c"}}, "mean_isomer_shift_mm_per_s": 1.78}, "structure": {"cell": {"a": 4.55, "b": 4.239, "c": 10.492, "beta": 92.53}, "sites": [["Y", "2e", 0.2194, 0.25, 0.2386], ["Cu", "2e", 0.2517, 0.25, 0.6397], ["Cu", "2e", 0.8321, 0.25, 0.9932], ["Sn", "2e", 0.3163, 0.25, 0.8778], ["Sn", "2e", 0.7445, 0.25, 0.5075]], "relaxed_in": "r²SCAN", "starting_structure": "a calculated one from the Alexandria database"}, "ground_state": {"method": "r²SCAN", "program": "dft", "energy_above_hull_meV_per_atom": 41, "magnetic_order": "none"}, "notes_on_the_results": {"notes": ["By Löwdin's projections, Sn1's valence shell holds 1.44 s and 3.36 p electrons, of which the p orbital along the axis of Vzz holds 1.18 electrons, and the two across it 1.09 each on average; Sn2's valence shell holds 1.46 s and 3.03 p electrons, of which the p orbital along the axis of Vzz holds 1.20 electrons, and the two across it 0.92 each on average. These counts move charge from anions to cations, so they compare only between sites with like neighbours, and to about 0.03 electron. In our tests such counts followed large changes of a gradient, but not always those of about 10%. In a few test crystals an s electron was worth about +3.6 mm/s of shift, and a p electron −0.4."]}, "run_times": {"this_property": ["r²SCAN single point with electric field gradients, 2 runs (10 atoms): 33 s (924 k-points) and 72 s (1,980 k-points) on 16 vCPUs (Intel Xeon).", "r²SCAN single point (10 atoms, 432 k-points): 33 s on 16 vCPUs (Intel Xeon).", "Together these used 37 vCPU-minutes."]}}